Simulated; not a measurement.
{"formula": "SrPtAuSn2", "space_group": "P4/nmm", "property": "surface energy and work function", "of": {"face": "(1 0 0)", "termination": "SrPtAuSn2, with SrPtAuSn2 at 2.36 Å beneath it as cut"}, "method": {"name": "r²SCAN on a slab", "program": "dft", "known_error": "In our r²SCAN tests, work functions were 0.2 eV too low on average and up to 0.7 (37 faces of 16 crystals), and five elements' mean surface energies within 21% of measurement; compounds' are untested."}, "notes": ["The surface stress is rough: in our test on one face of a metal, it went from 0.8 to 1.9 N/m with the mesh and the thickness.", "The cut breaks 11.8 Sr–Sn (3.54 to 3.61 Å), 7.9 Sr–Pt (3.64 Å), 3.9 Au–Au (3.34 Å), 3.9 Au–Sn (2.78 Å), 3.9 Pt–Sn (2.69 Å) and 3.9 Sr–Au (3.55 Å) bonds per nm², for the two new faces together.", "The slab is bare and stoichiometric. A learned potential (PET-OMat) chose its cut and starting positions, from which r²SCAN relaxed it. A reconstruction may have been missed, and no other thickness was tried.", "The values leave out spin–orbit coupling."], "values": {"surface_energy_J_per_m2": 0.79, "work_function_eV": 3.97, "tensile_surface_stress_averaged_over_directions_N_per_m": 1.8, "outer_atoms_move_out_from_slab_middle_A": {"Sr": -0.22, "Pt": -0.22, "Au": -0.18, "Sn": {"least": 0.12, "greatest": 0.46}}}, "structure": {"origin_choice": 2, "cell": {"a": 4.723, "c": 10.766}, "sites": [["Sr", "2c", 0.25, 0.25, 0.2459], ["Pt", "2c", 0.25, 0.25, 0.6194], ["Au", "2a", 0.75, 0.25, 0], ["Sn", "2b", 0.75, 0.25, 0.5], ["Sn", "2c", 0.25, 0.25, 0.8633]], "relaxed_in": "r²SCAN", "starting_structure": "a guess, made by putting other elements into another crystal's structure, and relaxing or resizing it with learned potentials", "slab": {"atoms": 30, "thickness_A": 14.2, "surface_cell": {"a": 4.72, "b": 10.77, "gamma": 90.0}}}, "ground_state": {"method": "r²SCAN", "program": "dft", "energy_above_hull_meV_per_atom": 0, "magnetic_order": "none"}, "run_times": {"this_property": ["The learned potential PET-OMat, first guess at the structure, which DFT may not use (10 atoms): 10 s on 4 vCPUs (AMD EPYC).", "The learned potential PET-OMat, screening and relaxations of candidate slabs, 4 runs (at most 112 atoms): from 28 s (1 face) to 4.9 min (13 faces) on 16 vCPUs, summing to 7.5 min.", "r²SCAN relaxation in a fixed cell, 6 runs (cell with vacuum): from 14 s (10 atoms, 64 k-points, 5 steps) to 2.5 min (30 atoms, 32 k-points, 9 steps) on 16 vCPUs, summing to 8.4 min.", "r²SCAN single point, 10 runs: from 23 s (10 atoms, 1,008 k-points) to 4.0 min (60 atoms, 30 k-points, cell with vacuum) on 16 vCPUs, summing to 11 min.", "r²SCAN single point (10 atoms, 144 k-points, cell with vacuum): 82 s on 4 vCPUs (Intel Xeon).", "Together these used 7.3 vCPU-hours.", "These runs were for 6 cuts of its faces together."]}}